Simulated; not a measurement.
{"formula": "Cs2SrFeBr6", "space_group": "C2/m", "property": "band gap", "method": {"name": "HSE06, without phonons or spin–orbit coupling", "program": "dft", "known_error": "In our tests on 44 magnetic insulators of 3d metals, HSE06 missed the measured gap, mostly an edge of absorption, by 0.7 eV on average, and was usually too wide."}, "notes": ["Whether the gap is direct is judged in the zone of the magnetic cell, which is twice as large as the crystal's primitive cell and folds its bands.", "Excitations within a partly filled d shell can absorb light far below this gap.", "The remaining notes are on the crystal's structure and ground state.", "r²SCAN+U+rVV10 can choose the wrong magnetic order, or give one to a crystal that really has none.", "With a U, an order of the d orbitals can distort a crystal far more than it really does."], "values": {"band_gap_eV": 3.85, "gap_type": "direct", "least_direct_gap_eV": 3.85, "sizes_of_the_largest_moments_within_atomic_spheres_μB": {"Fe": 3.66}}, "structure": {"cell": {"a": 13.337, "b": 7.671, "c": 6.961, "beta": 90.21}, "sites": [["Cs", "4i", 0.3318, 0, 0.2828], ["Sr", "2a", 0, 0, 0], ["Fe", "2c", 0, 0, 0.5], ["Br", "4i", 0.1672, 0, 0.7199], ["Br", "8j", 0.0828, 0.2496, 0.2864]], "relaxed_in": "r²SCAN+U+rVV10 (U = 2.5 eV on Fe)", "starting_structure": "a calculated one from the Alexandria database"}, "ground_state": {"method": "r²SCAN+U+rVV10", "program": "dft", "energy_above_hull_meV_per_atom": 43, "band_gap_eV": 3.17, "magnetic_order": "antiferromagnetic"}, "notes_on_the_results": {"notes": ["The remaining notes are on the crystal's structure and ground state.", "The crystal's structure is within 0.1 Å of space group P-3m1.", "The crystal's relaxation began in space group P-3m1 with 10 atoms in the primitive cell, and didn't keep that symmetry."]}, "run_times": {"this_property": ["HSE06 single point with band energies (20 atoms, 12 k-points, bands at 8 k-points, spin-polarised): 2.0 min on 32 vCPUs (Intel Xeon)."]}}